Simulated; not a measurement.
{"formula": "Cs3Ce2SnS6", "space_group": "C2/m", "property": "altermagnetism and spin splitting", "method": {"name": "r²SCAN+rVV10", "program": "dft", "known_error": "Its classing of a given order agreed with a second analysis for all 137 antiferromagnets in our tests, so it is as sure as the calculated order and structure."}, "notes": ["The values leave out spin–orbit coupling.", "The remaining notes are on the crystal's structure and ground state.", "r²SCAN leaves the 4f electron of trivalent Ce at the Fermi level, which can make an insulator a metal. A partly filled 4f shell has several states in r²SCAN, and a calculation can end in one that is up to 0.1 eV per atom above the lowest.", "r²SCAN+rVV10 can give a metal moments that are too large, or that the real one lacks, and can choose the wrong order."], "caution": "The crystal's structure or ground state is in some doubt; see the notes after the results.", "values": {"is_altermagnet": false, "largest_spin_moment_within_a_sphere_μB": 0.56}, "structure": {"cell": {"a": 7.308, "b": 12.643, "c": 8.303, "beta": 106.94}, "sites": [["Cs", "2a", 0, 0, 0], ["Cs", "4g", 0, 0.3403, 0], ["Ce", "4h", 0, 0.1672, 0.5], ["Sn", "2d", 0, 0.5, 0.5], ["S", "4i", 0.2143, 0, 0.683], ["S", "8j", 0.2358, 0.3264, 0.6867]], "relaxed_in": "r²SCAN+rVV10", "starting_structure": "a calculated one from the Alexandria database"}, "ground_state": {"method": "r²SCAN+rVV10", "program": "dft", "energy_above_hull_meV_per_atom": 41, "magnetic_order": "antiferromagnetic", "kind_of_order_is_decided_in_this_method": false}, "notes_on_the_results": {"notes": ["In the calculated order, spins are opposed in 1/3 of the Ce–Ce pairs at 4.22 Å. The real crystal's pattern can be another.", "It isn't an altermagnet, since a translation takes one spin's atoms to the other's, which makes the two spins' bands the same at every k-point. None of the orders that were searched is one.", "The remaining notes are on the crystal's structure and ground state.", "The magnetic order is undecided, since the states that were compared may fill their orbitals differently.", "The ground state's Fermi level lies less than 0.1 eV above a gap of about 0.3 eV, with 2 electrons between them for every 24 atoms, and less than 0.1 eV below a gap of about 0.6 eV, with 2 holes between them for every 24 atoms."]}}